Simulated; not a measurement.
{"formula": "Sc2NiGe", "space_group": "P2_1/m", "property": "relaxed structure and formation energy", "method": {"name": "r²SCAN", "program": "dft", "known_error": "On alloys and other crystals with few anions or none in our tests, it missed measured formation enthalpies by 0.05 eV per atom and volumes by 1.5% on average. Its competing phases and elements may have used any of our builds. Put on one zero, their energies agreed within 0.13 meV per atom in nine of ten, but about one magnetic run in fifty ended in another state."}, "notes": ["A learned potential took the relaxation's first steps, and DFT finished it. No distortion of lower symmetry was looked for, except any that an order of spins or orbitals brings, so the crystal may be unstable against one.", "The hull is built from a list of measured and predicted phases of these elements, in the same method. Most of those were relaxed by a learned potential and then loosely by DFT, which in a few left the potential's cell as it was.", "In our tests the cohesive energies of 22 transition metals missed by 0.4 eV per atom on average, and a compound carries its elements' errors in proportion.", "The states at the Fermi level are averaged over about 0.1 eV.", "A label such as Sc1 counts that element's sites, in the structure's order.", "The formation energy is relative to hcp Sc (ferromagnetic in r²SCAN, unlike the real metal; the moments lower that metal by about 40 meV per Sc atom), ferromagnetic fcc Ni and diamond Ge.", "Our list of phases has no other structure of this formula, so none was compared."], "structure": {"cell": {"a": 5.41, "b": 3.99, "c": 7.039, "beta": 110.25}, "sites": [["Sc", "2e", 0.2086, 0.25, 0.4437], ["Sc", "2e", 0.225, 0.25, 0.9111], ["Ni", "2e", 0.6356, 0.25, 0.2882], ["Ge", "2e", 0.6677, 0.25, 0.7891]], "relaxed_in": "r²SCAN", "before_relaxation": {"source": "a calculated one from the Alexandria database", "space_group": "P2_1/m", "cell": {"a": 5.43, "b": 4.02, "c": 7.064, "beta": 110.31}, "sites": [["Sc", "2e", 0.2071, 0.25, 0.442], ["Sc", "2e", 0.2244, 0.25, 0.9114], ["Ni", "2e", 0.6367, 0.25, 0.2888], ["Ge", "2e", 0.6693, 0.25, 0.7895]]}}, "values": {"formation_energy_eV_per_atom": -0.74, "energy_above_hull_meV_per_atom": 32, "cohesive_energy_eV_per_atom": 4.89, "band_gap_eV": 0.0, "states_at_fermi_level_per_eV_per_atom": 0.17, "unenhanced_sommerfeld_coefficient_mJ_per_K2_per_mol_of_atoms": 0.4, "density_g_per_cm3": 5.15, "volume_Å3_per_atom": 17.82, "magnetic_order": "none", "dimensions_of_bonding": 3, "is_polar": false, "nearest_neighbours_Å": {"Ni–Ge": 2.52, "Sc–Ni": 2.67}, "neighbours": {"Sc1": "4 Ni (2 at 2.67, 1 at 2.88 and 1 at 2.91 Å), 3 Ge at 2.81 Å and 5 Sc (1 at 3.26, 2 at 3.31 and 2 at 3.42 Å)", "Sc2": "3 Ni (2 at 2.69 and 1 at 2.81 Å), 4 Ge (1 at 2.81, 2 at 2.82 and 1 at 2.83 Å) and 8 Sc at 3.26 to 3.78 Å", "Ni": "2 Ge at 2.52 Å and 7 Sc at 2.67 to 2.91 Å", "Ge": "2 Ni at 2.52 Å (105° apart) and 7 Sc (4 at 2.81, 2 at 2.82 and 1 at 2.83 Å)"}, "shortest_distances_of_other_pairs_Å": {"Ni–Ni": 3.99, "Ge–Ge": 3.99}, "lowest_mixture_of_other_formulas": [{"formula": "Sc5Ge3", "space_group": "P6_3/mcm", "share_of_atoms": 0.571, "formation_energy_eV_per_atom": -0.919, "structure_is_from": "the Materials Project"}, {"formula": "ScNi2", "space_group": "Fd-3m", "share_of_atoms": 0.321, "formation_energy_eV_per_atom": -0.488, "structure_is_from": "the Materials Project"}, {"formula": "ScNiGe", "space_group": "Pnma", "share_of_atoms": 0.107, "formation_energy_eV_per_atom": -0.849, "structure_is_from": "the Materials Project"}], "energy_above_that_mixture_meV_per_atom": 32}, "notes_on_the_results": {"notes": ["The relaxed crystal is itself among the listed phases, one from Alexandria.", "No lower state came from starting with parallel spins.", "It has no gap, as the valence and conduction bands overlap, by at least 0.34 eV."]}, "run_times": {"relaxation_and_ground_state": ["The learned potential PET-OMat, first guess at the structure, which DFT may not use (8 atoms): 6 s on 4 vCPUs (AMD EPYC).", "r²SCAN single point, 5 runs (8 atoms): from 8 s (240 k-points, light settings) to 66 s (630 k-points) on 4 vCPUs, summing to 2.4 min.", "r²SCAN relaxation (8 atoms, 270 k-points, 6 steps): 21 s on 16 vCPUs (Intel Xeon).", "r²SCAN single point with band energies (8 atoms, 300 k-points, bands at 434 k-points): 8 s on 16 vCPUs (AMD EPYC).", "r²SCAN single point with band energies (8 atoms, 300 k-points, bands at 1,461 k-points): 4 s on one H100 GPU.", "r²SCAN single point with band energies (8 atoms, 300 k-points, bands at 35 k-points): 21 s on 4 vCPUs (Intel Xeon).", "Together these used 19 vCPU-minutes and 4 s of an H100."]}}